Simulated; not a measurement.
{"formula": "YPd4Ga2", "space_group": "P4_2/mnm", "property": "Bader charges", "method": {"name": "r²SCAN, with Bader's analysis of the density", "program": "our DFT code", "known_error": "In our tests on over 100 crystals, our DFT code's and VASP's mean charges of an element differed by 0.01 e in the median, and by about 0.3 e at most, in perchlorates, where our DFT code's match a calculation with all the electrons."}, "notes": ["A Bader charge is not an oxidation state: in a salt it's usually smaller, and in an alloy it also counts how the atoms share the space.", "Our own script averages the atoms' charges, and gives any maximum of the density on a bond between two like atoms of a non-metal or metalloid to those atoms.", "Electrons between the atoms, as in an electride, count as an atom's unless the density has a maximum there."], "values": {"mean_charges_e": {"Y": 1.81, "Pd": -0.58, "Ga": 0.26}, "mean_basin_volumes_Å3": {"Y": 15.7, "Pd": 18.7, "Ga": 14.2}}, "structure": {"cell": {"a": 7.81, "c": 3.898}, "sites": [["Y", "2a", 0, 0, 0], ["Pd", "8i", 0.1708, 0.5783, 0], ["Ga", "4f", 0.2771, 0.2771, 0]], "relaxed_in": "r²SCAN", "starting_structure": "a calculated one from the Alexandria database"}, "ground_state": {"method": "r²SCAN", "program": "our DFT code", "energy_above_hull_meV_per_atom": 54, "magnetic_order": "none"}, "run_times": {"this_property": ["Our DFT code, r²SCAN single point with Bader charges (14 atoms, 400 k-points): 86 s on 4 vCPUs (Intel Xeon)."]}}